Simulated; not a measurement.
{"formula": "Ti5GaSb2", "space_group": "I4/mcm", "property": "optical response and colour of a metal", "method": {"name": "r²SCAN", "program": "dft", "known_error": "In our tests on 21 metals, its reflectance near 633 nm missed the measured one by 4 percentage points in the median, but by 19 to 28 in copper, TiN and AuAl₂, and in an earlier test by 38 in VN."}, "notes": ["The spectrum is that of independent particles, without local fields or spin–orbit coupling. The free electrons' damping isn't calculated, but taken as 0.1 eV. The transitions between bands are smeared by 0.1 eV, and their lifetimes, which would smooth peaks and dips, are left out.", "A reflectance is a flat surface's at normal incidence, and the colour is that of its mirror reflection in daylight. They and ε are means over polarisations. The film is free-standing and has that mean ε, and the sunlight is AM1.5G. The sphere is far smaller than the wavelength, and a value for a range is a mean over photon energy. The dip is the lowest clear local minimum from 390 to 750 nm, and its place is only rough.", "The lowest plasmon is taken as the first energy at which ε₁ rises through zero with an ε₂ under 2, or under 5 if that zero is sharp. The strongest peak of energy loss can lie far higher. Over 8 eV ε₁ often grazes zero, so the plasmon can be many eV wide, and another zero could have counted. Its energy hasn't been tested against measurement."], "structure": {"cell": {"a": 10.426, "c": 5.185}, "sites": [["Ti", "4b", 0, 0.5, 0.25], ["Ti", "16k", 0.0746, 0.2165, 0], ["Ga", "4a", 0, 0, 0.25], ["Sb", "8h", 0.1638, 0.6638, 0]], "relaxed_in": "r²SCAN", "starting_structure": "a calculated one from the Materials Cloud three-dimensional crystals database, as copied in the data set Massive Atomic Diversity"}, "values": {"unscreened_plasma_energy_of_free_electrons_eV": 2.51, "least_unscreened_plasma_energy_over_polarisations_eV": 1.77, "polarisation_of_plasmon_and_onset": "along c", "lowest_plasmon_eV": 18.43, "interband_onset_eV": null, "reflectance_percent": {"450 nm": 42, "550 nm": 44, "633 nm": 47, "650 nm": 48}, "permittivity_at_633_nm": {"ε1": 1.2, "ε2": 15}, "dip_in_reflectance": {"wavelength_nm": 480, "reflectance_percent": 41}, "interband_ε2": {"0.5 eV": 68, "0.75 eV": 45, "1 eV": 34, "1.25 eV": 23, "1.5 eV": 22, "2 eV": 14, "3 eV": 14, "5 eV": 9.5}, "colour_CIELAB": {"L*": 73, "a*": 2, "b*": 3, "C*": 4}, "sunlight_absorbed_by_an_opaque_piece_percent": 47, "daylight_through_a_10_nm_film_percent": 32, "width_of_hyperbolic_range_eV": 0.0, "absorption_of_a_small_sphere_in_water_um2_per_um3": {"400 to 700 nm": 16, "700 to 1350 nm": 6.2}, "mean_interband_ε2_from_800_to_2500_nm": 36}, "ground_state": {"method": "r²SCAN", "program": "dft", "energy_above_hull_meV_per_atom": 0, "magnetic_order": "none"}, "notes_on_the_results": {"notes": ["The free electrons' plasma energy is 2.51 eV (1.8 across c and 3.5 along c). The plasmon is given for light polarised along c, where the crystal conducts best. That polarisation's ε₁ first rises through zero at 1.84 eV, but with an ε₂ of 15 that is too damped to count as a plasmon. The lowest zero that is sharp, or has little loss, is the plasmon at 18.43 eV.", "Up to 8 eV, the mean ε₂ of the transitions between bands has a local peak of 13 at 6.1 eV. For light polarised along c, the ε₂ of the transitions between bands is already over 1 at 0.3 eV, the lowest energy that is looked at, so no onset is given. A clear window, in which it stays under 1 just above the plasmon, is looked for only where the plasmon lies under 5 eV.", "The absorption of a small sphere of it in water has no strong, clear peak between 0.5 and 5 eV, but rises to 42 μm² per μm³ by 5 eV. The sphere's plasmon needs ε₁ near −3.5 and a small ε₂.", "From 1.20 eV to 1.51 eV, ε₁ is negative for one polarisation and positive for another, and that is the widest of several such stretches. But to count as hyperbolic it has to be larger in size than ε₂ in both, and no such range is 0.05 eV wide. Within that stretch it comes nearest at 1.36 eV, where ε is 3.3 + 24i across c and −4.9 + 21i along c."]}, "run_times": {"this_property": ["r²SCAN single point with independent-particle optics (16 atoms, 320 k-points, 133 empty bands): 76 min on 4 vCPUs (AMD EPYC)."]}}